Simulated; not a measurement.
{"formula": "VP2O7", "space_group": "C2/c", "property": "dielectric response", "method": {"name": "r²SCAN+U (U = 1 eV on V) finite displacements for the vibrations and the Born charges, by forces and Berry phases, and HSE06 perturbation theory for the electronic permittivity, at 0 K, in its magnetic order", "program": "dft", "known_error": "In our tests of this method on magnetic insulators in which HSE06 gave a value, most of them with a U, the electronic permittivity was typically 5% from the measured one (12 crystals, whose mean errors reached 10%), and the static one typically 7% (15, many measured at room temperature, whose mean errors reached 21%)."}, "notes": ["Perturbation theory here doesn't take r²SCAN with spin, so the electronic permittivity is HSE06's, on the same structure.", "The indices and the reflectance, at normal incidence, hold well below the gap and above the vibrations, and the polarisability is by Clausius and Mossotti's relation. A single permittivity is a mean over directions, and the single index and the reflectance follow from the mean electronic permittivity. The principal indices are listed lowest first, and the birefringence is their spread.", "Tensors have x along a and y in the plane of a and b, and a Born tensor is that of the atom at its site's listed position, with a row for each direction of the field. An element's sites are numbered in the structure's order.", "The listed frequencies are harmonic, at Γ and transverse, with each degenerate set given once. Stability away from Γ wasn't calculated.", "The remaining notes are on the crystal's structure and ground state.", "A real form can lie above another if it is made at high pressure or temperature. DFT can also misrank two forms, as r²SCAN puts rutile above anatase, and hcp Co above bcc.", "r²SCAN+U can choose the wrong magnetic order, or give one to a crystal that really has none.", "A U can give moments to a compound with one d electron that really has none, as it does the metal SrVO₃, and VO₂, whose ions really pair."], "caution": "The crystal's structure or ground state is in some doubt; see the notes after the results.", "structure": {"cell": {"a": 15.099, "b": 4.168, "c": 9.561, "beta": 126.42}, "sites": [["V", "4e", 0, 0.2549, 0.25], ["P", "8f", 0.1707, 0.0047, 0.1514], ["O", "4e", 0, 0.6366, 0.25], ["O", "8f", 0.0884, 0.1685, 0.1635], ["O", "8f", 0.1339, 0.1552, 0.4857], ["O", "8f", 0.2362, 0.2463, 0.8073]], "relaxed_in": "r²SCAN+U (U = 1 eV on V)", "starting_structure": "a measured one from the Crystallography Open Database"}, "values": {"static_permittivity": 5.48, "electronic_permittivity": 2.82, "ionic_permittivity": 2.66, "refractive_index": 1.68, "principal_refractive_indices": [1.656, 1.675, 1.709], "birefringence": 0.053, "reflectance_below_the_gap": 0.064, "electronic_polarisability_Å3_per_formula_unit": 10.9, "static_permittivity_tensor": [[5.34, 0, 0.48], [0, 5.45, 0], [0.48, 0, 5.66]], "electronic_permittivity_tensor": [[2.75, 0, 0.02], [0, 2.92, 0], [0.02, 0, 2.8]], "born_charges_e": [{"site": "V", "mean": 3.82, "tensor": [[3.77, 0, -0.43], [0, 3.82, 0], [0.06, 0, 3.88]]}, {"site": "P", "mean": 3.95, "tensor": [[3.87, -0.56, 0.7], [0.19, 3.97, -0.34], [-0.01, 0.71, 4.0]]}, {"site": "O1", "mean": -1.37, "tensor": [[-0.71, 0, 0.08], [0, -2.67, 0], [-0.01, 0, -0.74]]}, {"site": "O2", "mean": -1.71, "tensor": [[-2.86, 0.72, 0.31], [0.48, -1.2, -0.06], [0.4, -0.24, -1.06]]}, {"site": "O3", "mean": -1.7, "tensor": [[-1.01, -0.05, -0.23], [-0.05, -1.2, 0.46], [-0.01, 0.76, -2.88]]}, {"site": "O4", "mean": -1.77, "tensor": [[-1.53, -0.71, -0.6], [-0.68, -2.15, -0.84], [-0.42, -0.75, -1.62]]}], "infrared_active_frequencies_cm-1": [181, 188, 215, 224, 245, 257, 280, 286, 330, 332, 358, 390, 430, 459, 501, 541, 558, 620, 679, 816, 911, 970, 1039, 1103, 1202, 1241, 1331], "permittivity_that_each_adds": [0.0, 0.03, 0.0, 0.01, 0.03, 0.02, 0.04, 0.06, 0.0, 0.15, 0.38, 0.32, 0.28, 0.46, 0.0, 0.01, 0.02, 0.04, 0.0, 0.04, 0.17, 0.11, 0.17, 0.11, 0.0, 0.18, 0.03], "other_optical_frequencies_cm-1": [91, 98, 131, 139, 191, 195, 215, 224, 262, 267, 297, 315, 344, 381, 398, 452, 458, 494, 542, 577, 629, 690, 836, 910, 970, 1050, 1100, 1207, 1248, 1258], "highest_polar_longitudinal_frequency_cm-1": 1366}, "ground_state": {"method": "r²SCAN+U", "program": "dft", "energy_above_hull_meV_per_atom": 20, "magnetic_order": "antiferromagnetic", "kind_of_order_is_decided_in_this_method": false}, "notes_on_the_results": {"notes": ["Of the 2.66 that the ions add to the mean permittivity, 0.46 comes from the vibration at 459 cm⁻¹ (kinetic energy 54% O and 45% P), 0.38 from that at 358 cm⁻¹ (59% V and 35% O) and 0.32 from that at 390 cm⁻¹ (54% O and 45% V). The lowest vibration that adds 0.1 or more is at 332 cm⁻¹ (79% O and 14% V), and adds 0.15. The polar vibrations' mean frequency, weighted by what each adds and taken over inverse squares, is 456 cm⁻¹. That leaves out those under 280 cm⁻¹, which together add only 0.08.", "The lowest optical vibration's kinetic energy is 55% O, 25% V and 20% P, and the highest one's 62% O and 38% P.", "The structure's symmetry forbids piezoelectricity.", "For comparison, the crystal was relaxed again and calculated wholly in PBEsol, with a U of 2.4 eV on V. Its volume there is 1.6% larger. That gives a mean electronic permittivity of 3.09 and a static one of 5.83, with the lowest vibration at 87 cm⁻¹. That relaxation, and any run in PBEsol with phonons or Berry phases, count in this record's times, but not in its values.", "The remaining notes are on the crystal's structure and ground state.", "The crystal lies 20 meV per atom above another structure of this formula, one from Alexandria in space group P-1.", "The magnetic order is undecided, since the lowest states are too close to rank with confidence.", "The gap depends on the order: in r²SCAN+U and on the same k-points, another state, with a net moment of 1.0 μB per formula unit, has a gap that is 0.15 eV narrower."]}, "run_times": {"this_property": ["r²SCAN+U finite-difference Γ-point phonons with their ground state (20 atoms, 81 k-points, spin-polarised): 27 min on 16 vCPUs (AMD EPYC).", "r²SCAN+U single point with Berry-phase polarisation, 31 runs (20 atoms, 7×7×7 k-mesh, spin-polarised): 2.6 to 5.2 min each on 16 vCPUs (AMD EPYC), summing to 2.2 h.", "HSE06 single point (20 atoms, 24 k-points, spin-polarised): 4.1 min on 16 vCPUs (AMD EPYC).", "HSE06 DFPT permittivity and Born charges with their ground state (20 atoms, 24 k-points, spin-polarised): 21 min on 32 vCPUs (AMD EPYC).", "PBEsol+U single point, 4 runs (20 atoms, spin-polarised): from 12 s (24 k-points, light settings) to 20 s (40 k-points) on 4 vCPUs (AMD EPYC), summing to 61 s.", "PBEsol+U single point (20 atoms, 160 k-points, spin-polarised): 26 s on 16 vCPUs (AMD EPYC).", "PBEsol+U search for the lowest filling of the orbitals, 2 runs (20 atoms, 16 k-points, spin-polarised, light settings): 11 s each on 4 vCPUs (AMD EPYC).", "PBEsol+U relaxation (20 atoms, 40 k-points, spin-polarised, 7 steps): 16 s on 16 vCPUs (AMD EPYC).", "PBEsol+U single point with band energies, 3 runs (20 atoms, 160 k-points, spin-polarised): from 27 s (bands at 34 k-points) to 33 s (bands at 90 k-points) on 16 vCPUs (AMD EPYC), summing to 89 s.", "PBEsol+U DFPT Γ-point phonons, permittivity and Born charges with their ground state (20 atoms, 81 k-points, 160-point k-mesh for the field's response in a reduced basis, spin-polarised): 31 min on 16 vCPUs (AMD EPYC).", "Together these used 64 vCPU-hours."]}}